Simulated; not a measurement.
{"formula": "NbRu6Ga5", "space_group": "Cmmm", "property": "plasma frequency and Fermi velocity", "method": {"name": "r²SCAN", "program": "The DFT code and BoltzTraP2 26.3.1", "known_error": "In our tests on 28 metals, its plasma frequencies missed the measured ones by 13% in the median and were mostly too high, most of all in the magnets Fe and FeSn, at 1.7 and 2.6 times the measured."}, "notes": ["BoltzTraP2 interpolated the bands from 4048 irreducible k-points. The sums over the Fermi surface are at 300 K, without spin–orbit coupling. The plasma frequency is Drude's, unscreened. All electrons are taken to have one mean free path λ, which isn't calculated. Correlations that make electrons heavier are left out."], "values": {"plasma_frequency_eV": 4.31, "rms_fermi_velocity_1e5_m_per_s": 3.78, "resistivity_times_mean_free_path_1e-16_ohm_m2": 12.0, "lowest_plasma_frequency_eV": 3.8, "highest_plasma_frequency_eV": 4.71, "resistivity_times_mean_free_path_along_best_axis_1e-16_ohm_m2": 10.7, "resistivity_times_mean_free_path_along_worst_axis_1e-16_ohm_m2": 14.7}, "structure": {"cell": {"a": 4.287, "b": 12.785, "c": 6.059}, "sites": [["Nb", "2a", 0, 0, 0], ["Ru", "4l", 0, 0.5, 0.2584], ["Ru", "8n", 0, 0.1704, 0.2521], ["Ga", "2d", 0, 0, 0.5], ["Ga", "4i", 0, 0.3367, 0], ["Ga", "4j", 0, 0.3351, 0.5]], "relaxed_in": "r²SCAN", "starting_structure": "a calculated one from the Alexandria database"}, "ground_state": {"method": "r²SCAN", "program": "dft", "energy_above_hull_meV_per_atom": 0, "magnetic_order": "none"}, "notes_on_the_results": {"notes": ["The plasma frequency is 4.71 eV along a, 4.37 along c and 3.80 along b, with a root mean square of 4.31. On their own k-mesh, these sums have 0.69 states per eV and atom at the Fermi level.", "The resistivity times λ is 10.7 × 10⁻¹⁶ Ω m² along a, 11.2 along c and 14.7 along b, with a harmonic mean of 12.0."]}, "run_times": {"this_property": ["r²SCAN single point with band energies, 13 runs (12 atoms, 270 k-points): from 10 s (bands at 88 k-points) to 28 s (bands at 1,012 k-points) on 16 vCPUs (AMD EPYC), summing to 4.5 min.", "BoltzTraP2, band interpolation and Boltzmann transport, 4 runs (12 atoms, 7 bands): from 7 s (88 irreducible k-points) to 23 s (1,463 irreducible k-points) on 4 vCPUs (AMD EPYC), summing to 45 s.", "BoltzTraP2, band interpolation and Boltzmann transport (12 atoms, 7 bands, 4,048 irreducible k-points): 65 s on 32 vCPUs (AMD EPYC).", "Together these used 1.8 vCPU-hours."]}}